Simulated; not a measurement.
{"material": "amorphous Si₇₀Ge₃₀ oxide", "nominal_atomic_percent": {"Ge": 10.0, "O": 66.67, "Si": 23.33}, "how_its_cells_were_made": "The learned potential PET-MAD-S 1.6 cooled 6 melts of about 100 atoms (starting temperature 4000 to 4500 K) at 88 to 99 K/ps, with its pressure corrected to DFT's, to 45% of their starting temperature, and then to 300 K in a few ps. VASP, in r²SCAN+rVV10 without spin, then relaxed each glass's atoms and volume at 0 K. Springs kept the hot anions from pairing. So fast a quench leaves more disorder than a real glass has, and the composition may really crystallise or unmix.", "cell": "Number 6 of 6. One cell's values scatter about the glass's.", "atoms_in_the_cell": {"Ge": 10, "O": 68, "Si": 24}, "structure": {"method": "A learned potential's quench, last relaxed in r²SCAN+rVV10 by our DFT code.", "cubic_cell_side_angstrom": 11.424, "positions_angstrom": {"Ge": [[7.49, 8.75, 7.44], [5.13, 4.44, 11.14], [8.67, 8.33, 4.42], [7.84, 9.66, 10.95], [5.91, 3.16, 7.46], [1.87, 8.83, 5.27], [4.69, 11.31, 10.64], [1.66, 2.96, 6.88], [2.34, 5.09, 0.75], [7.24, 0.37, 6.82]], "O": [[8.87, 1.93, 3.99], [6.21, 3.32, 10.33], [3.51, 0.99, 10.03], [1.24, 3.89, 1.36], [5.32, 6.04, 10.47], [10.89, 9.85, 8.49], [0.18, 10.4, 2.14], [3.87, 0.91, 4.49], [1.71, 1.55, 5.8], [7.33, 5.96, 5.62], [10.87, 10.44, 11.1], [1.93, 9.96, 0.14], [3.56, 4.95, 4.19], [4.09, 9.76, 10.06], [7.35, 10.5, 0.96], [10.2, 2.32, 6.16], [7.91, 6.34, 10.16], [2.83, 6.2, 2.02], [4.76, 5.93, 6.27], [7.53, 7.7, 3.29], [5.26, 3.41, 5.82], [5.5, 8.98, 2.05], [1.49, 6.11, 11.05], [9.74, 3.28, 8.65], [1.24, 8.5, 6.87], [4.55, 2.81, 8.47], [9.65, 7.01, 5.03], [9.05, 8.42, 11.12], [10.6, 6.8, 9.94], [5.68, 2.39, 3.39], [7.86, 9.03, 5.77], [6.57, 1.85, 1.0], [10.79, 3.09, 11.06], [3.73, 0.69, 7.23], [8.82, 8.12, 8.41], [9.48, 9.57, 3.52], [2.67, 10.35, 5.53], [0.44, 9.13, 4.37], [7.74, 3.72, 2.4], [8.82, 0.17, 6.11], [10.67, 5.52, 0.81], [10.57, 0.96, 9.4], [5.41, 4.21, 1.44], [0.34, 4.04, 7.07], [6.03, 11.25, 3.18], [8.46, 1.99, 10.58], [1.62, 8.36, 9.49], [6.54, 4.75, 7.84], [7.15, 1.92, 7.68], [6.66, 6.87, 1.06], [6.33, 7.47, 7.6], [6.16, 0.72, 5.54], [9.39, 4.92, 6.76], [10.3, 3.26, 2.22], [6.5, 8.58, 10.43], [2.85, 4.15, 6.53], [9.26, 4.57, 4.24], [6.83, 10.36, 7.77], [0.13, 8.08, 0.76], [5.07, 6.8, 3.28], [8.64, 10.67, 9.77], [10.83, 0.22, 4.43], [1.96, 2.28, 8.45], [2.75, 7.56, 4.42], [6.23, 0.57, 10.16], [3.41, 4.19, 11.12], [1.92, 10.56, 8.75], [4.71, 11.19, 0.93]], "Si": [[4.11, 4.58, 5.66], [9.06, 3.35, 3.22], [0.98, 9.28, 8.26], [6.26, 6.03, 6.86], [3.44, 1.63, 8.55], [11.08, 3.94, 0.99], [6.19, 7.57, 2.44], [10.23, 3.6, 7.16], [6.32, 3.04, 2.08], [0.02, 6.68, 11.35], [5.92, 10.5, 1.77], [2.47, 9.66, 10.05], [8.91, 5.61, 5.4], [9.9, 2.34, 9.94], [6.89, 1.92, 10.84], [5.44, 0.98, 4.14], [0.42, 9.68, 0.71], [3.51, 6.42, 3.49], [2.98, 0.5, 5.78], [10.27, 10.82, 9.66], [9.7, 1.15, 5.16], [10.96, 10.23, 3.62], [6.58, 6.98, 10.88], [9.11, 7.38, 9.84]]}}, "density": {"method": "The volume that VASP's r²SCAN+rVV10 gave after the learned potential's quench.", "known_error": "It was 4% from the measured density (root mean square) in 45 oxide glasses and dense films.", "g_per_cm3": 2.77}, "thermal_conductivity": {"method": "Calculated by the harmonic theory of Allen and Feldman, in r²SCAN+rVV10 without spin, by our plane-wave PAW DFT code. That relaxed the cell's atoms again at its volume, to 0.003 eV/Å, and found its force constants by perturbation theory, at 500 eV and Γ. They were interpolated to 4×4×4 wavevectors, with the long-ranged forces of the Born charges. A mode's diffusivity sums its couplings to the others by the heat flux, and we gave that sum's delta function a Gaussian's standard deviation of 1.4 meV, which is four spacings of the lower half of the modes. The modes have Bose–Einstein statistics, and the structure is frozen at every temperature. Anharmonicity, the long free paths of sound waves, any electrons' heat and a film's interfaces are left out.", "known_error": "It usually reads low, and it failed its check on films. For about 55 bulk oxide glasses at room temperature, it gave a median 0.8 of the measured value, and 0.65 to 1.1 for eight in ten. About a quarter of those were measured as diffusivities, which we multiplied by our own heat capacities. For 19 oxide and nitride films the median was 0.8 too, but that range was 0.5 to 1.6, and it predicted the changes between one laboratory's films no better than assuming none. In–Zn and In–Ga–Zn oxides read 0.45 to 0.75, and no oxide of Hf or Zr could be checked. Other temperatures are nearly unchecked, and the cold values can be much lower still, as Si₃N₄'s was at 100 K.", "at_300_k_w_per_m_k": 0.771, "along_x_y_and_z_at_300_k_w_per_m_k": [0.706, 0.775, 0.832], "by_temperature_w_per_m_k": {"100 K": 0.436, "150 K": 0.575, "200 K": 0.664, "250 K": 0.725, "300 K": 0.771, "400 K": 0.834, "500 K": 0.875, "600 K": 0.901}}, "dielectric_response": {"method": "Perturbation theory in r²SCAN+rVV10 by our DFT code, on a shifted 2×2×2 mesh, with the ions' part from the harmonic modes at Γ. One soft mode can dominate that part in a cell.", "known_error": "These weren't themselves checked against measurements. In 356 oxide cells both constants were a median 2% above those of a method in VASP, whose static constant erred by about 25% against measured oxides. That one was 1.6 to 1.8 times too high for five of nine films with much La or Zr, and only 0.4 to 0.6 of the four highest measured constants, those of Nb₂O₅, SrTa₂O₆, LaLuO₃ and a bismuth borate.", "electronic_dielectric_constant": 2.33, "static_dielectric_constant": 4.44, "mean_born_charges_e": {"Ge": 3.22, "O": -1.62, "Si": 3.25}}, "run_times": ["r²SCAN+rVV10 relaxation, perturbation theory with a field and Allen–Feldman sums in our DFT code (102 atoms): 631 s on 16 vCPUs (AMD EPYC)."]}